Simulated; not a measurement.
{"formula": "MnPdAu2", "space_group": "P4/mmm", "property": "plasma frequency and Fermi velocity", "method": {"name": "r²SCAN", "program": "The DFT code and BoltzTraP2 26.3.1", "known_error": "In our tests on 28 metals, its plasma frequencies missed the measured ones by 13% in the median and were mostly too high, most of all in the magnets Fe and FeSn, at 1.7 and 2.6 times the measured."}, "notes": ["BoltzTraP2 interpolated the bands from 160 irreducible k-points. The sums over the Fermi surface are at 300 K, without spin–orbit coupling. The plasma frequency is Drude's, unscreened. All electrons are taken to have one mean free path λ, which isn't calculated. Correlations that make electrons heavier are left out.", "These are the figures of the magnetic order that is given, and can change much with that order.", "The remaining notes are on the crystal's structure and ground state.", "r²SCAN can give a metal moments that are too large, or that the real one lacks, and can choose the wrong order."], "values": {"plasma_frequency_eV": 4.74, "rms_fermi_velocity_1e5_m_per_s": 8.12, "resistivity_times_mean_free_path_1e-16_ohm_m2": 19.3, "lowest_plasma_frequency_eV": 3.3, "highest_plasma_frequency_eV": 5.31, "resistivity_times_mean_free_path_along_best_axis_1e-16_ohm_m2": 15.6, "resistivity_times_mean_free_path_along_worst_axis_1e-16_ohm_m2": 36.5}, "structure": {"cell": {"a": 4.029, "c": 3.987}, "sites": [["Mn", "1a", 0, 0, 0], ["Pd", "1c", 0.5, 0.5, 0], ["Au", "2e", 0, 0.5, 0.5]], "relaxed_in": "r²SCAN", "starting_structure": "a calculated one from the Open Quantum Materials Database"}, "ground_state": {"method": "r²SCAN", "program": "dft", "energy_above_hull_meV_per_atom": 0, "magnetic_order": "antiferromagnetic"}, "notes_on_the_results": {"notes": ["The plasma frequency is 5.31 eV in the ab plane and 3.30 along c, with a root mean square of 4.74. On their own k-mesh, these sums have 0.21 states per eV and atom at the Fermi level.", "The resistivity times λ is 15.6 × 10⁻¹⁶ Ω m² in the ab plane and 36.5 along c, with a harmonic mean of 19.3."]}, "run_times": {"this_property": ["r²SCAN single point with band energies, 3 runs (8 atoms, 648 k-points, spin-polarised): from 15 s (bands at 65 k-points) to 26 s (bands at 320 k-points) on 16 vCPUs (AMD EPYC), summing to 60 s.", "BoltzTraP2, band interpolation and Boltzmann transport, 2 runs (8 atoms, 12 bands): 20 s (160 irreducible k-points) and 22 s (65 irreducible k-points) on 4 vCPUs (AMD EPYC).", "Together these used 19 vCPU-minutes."]}}